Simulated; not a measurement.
{"formula": "BaY2CoO5", "space_group": "Pnma", "property": "altermagnetism and spin splitting", "method": {"name": "r²SCAN+U (U = 2.3 eV on Co)", "program": "dft", "known_error": "Its classing of a given order agreed with a second analysis for all 137 antiferromagnets in our tests, so it is as sure as the calculated order and structure."}, "notes": ["These values belong to the calculated collinear order, which may well not be the real one, and another order would have others.", "The remaining notes are on the crystal's structure and ground state.", "In our tests on oxides, the gap in r²SCAN with a U missed measured ones by 0.5 eV on average, and was about as often too wide as too narrow.", "r²SCAN+U can choose the wrong magnetic order, or give one to a crystal that really has none."], "values": {"is_altermagnet": false, "largest_spin_moment_within_a_sphere_μB": 2.5, "best_other_order_less_best_altermagnet_meV_per_magnetic_atom": -0.8}, "structure": {"cell": {"a": 12.286, "b": 5.719, "c": 7.079}, "sites": [["Ba", "4c", 0.0991, 0.25, 0.0786], ["Y", "4c", 0.2083, 0.25, 0.6205], ["Y", "4c", 0.4256, 0.25, 0.9005], ["Co", "4c", 0.3473, 0.25, 0.3069], ["O", "4c", 0.3981, 0.25, 0.5752], ["O", "8d", 0.0653, 0.5039, 0.6672], ["O", "8d", 0.2249, 0.0017, 0.3605]], "relaxed_in": "r²SCAN+U (U = 2.3 eV on Co)", "starting_structure": "a measured one from the Crystallography Open Database"}, "ground_state": {"method": "r²SCAN+U", "program": "dft", "energy_above_hull_meV_per_atom": 0, "magnetic_order": "antiferromagnetic"}, "notes_on_the_results": {"notes": ["In the calculated order, spins are parallel out to 5.14 Å, and opposed in all of the Co–Co pairs at 5.45 Å and in none at 5.72 Å. The real crystal's pattern can be another.", "It isn't an altermagnet, since an inversion takes one spin's atoms to the other's, which makes the two spins' bands the same at every k-point. Of the orders that were searched, the best altermagnet lies 0.8 meV per Co higher. That compares the best order of each sort on the structure and k-points of the search's rougher runs, and so leaves out what each gains by relaxing."]}}